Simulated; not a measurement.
{"formula": "CuZn2TeO6", "space_group": "P2_1/c", "property": "magnetic ground state among collinear orders", "method": {"name": "r²SCAN+U (U = 3 eV on Cu)", "program": "dft", "known_error": "It can choose the wrong order, or give one to a crystal that really has none, and on three antiferromagnets of divalent Cu in our tests, r²SCAN with a U made the strongest coupling 1.3 to 1.9 times the measured one. Its competing phases and elements may have used one too. Put on one zero, their energies agreed within 0.13 meV per atom in nine of ten, but about one magnetic run in fifty ended in another state."}, "notes": ["The moments are spins alone, and a site's is that within a sphere whose radius is about 0.4 of its atom's shortest bond.", "A label such as O2 counts that element's sites, in the structure's order.", "The values with spin–orbit coupling rest on a further run, with no atom moved and the spins started along c. All the others leave it out.", "In our tests on ten oxides and oxychlorides of divalent Cu, the gap in r²SCAN with a U missed measured ones by 0.4 eV on average, and was from 1.0 too narrow to 0.4 too wide."], "caution": "Some of these results are doubtful; see the notes after them.", "values": {"magnetic_order": "antiferromagnetic", "kind_of_order_is_decided_in_this_method": true, "net_moment_μB_per_formula_unit": 0.0, "site_moments_μB": {"Cu": [0.7, -0.7], "O2": [0.05, -0.05], "O3": [0.06, -0.06]}, "with_spin_orbit": {"sizes_of_spin_moments_μB": {"Cu": 0.7}}, "without_it_on_the_same_k_points": {"sizes_of_spin_moments_μB": {"Cu": 0.7}}, "list_of_orders": [{"order": "the ground state's order (spins opposed in none of the Cu–Cu pairs at 4.98 Å, all at 5.08 Å and half at 5.51 Å)", "energy_meV_per_magnetic_atom": -2.6}, {"order": "spins opposed in all of the Cu–Cu pairs at 4.98 Å, all at 5.08 Å and half at 5.51 Å", "energy_meV_per_magnetic_atom": -2.3}, {"order": "parallel spins", "energy_meV_per_magnetic_atom": 0}, {"order": "spins opposed in none of the Cu–Cu pairs at 4.98 Å, none at 5.08 Å and half at 5.51 Å", "energy_meV_per_magnetic_atom": 0.2}]}, "structure": {"cell": {"a": 4.982, "b": 5.08, "c": 9.786, "beta": 120.32}, "sites": [["Cu", "2a", 0, 0, 0], ["Zn", "4e", 0.2501, 0.0346, 0.7345], ["Te", "2d", 0.5, 0, 0.5], ["O", "4e", 0.1561, 0.1134, 0.301], ["O", "4e", 0.235, 0.6906, 0.0532], ["O", "4e", 0.4198, 0.2054, 0.1044]], "relaxed_in": "r²SCAN+U (U = 3 eV on Cu)", "starting_structure": "a calculated one from the Alexandria database"}, "ground_state": {"method": "r²SCAN+U", "program": "dft", "energy_above_hull_meV_per_atom": 33}, "notes_on_the_results": {"notes": ["By their coarse meshes of k-points, the list's energies can be several meV off.", "Spins are parallel out to 4.98 Å, and opposed in all of the Cu–Cu pairs at 5.08 Å and in half at 5.51 Å. The spins form (010) layers 2.5 Å apart, two up and two down.", "This is the lowest state found from nine collinear starts. The list's distances and energies, per Cu, are from rougher runs with fewer k-points, on the structure relaxed from parallel spins. With the full k-points, and relaxed only where that promised a gain, this state lies 2.6 meV per Cu below parallel spins. Relaxing this order promised next to no gain, so its structure is the one to which the parallel start relaxed. The list leaves out further states, from +0.3 up.", "The electrons with a U may settle in several states, and this is the lowest that a search found in this cell."]}}